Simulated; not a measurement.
{"formula": "Cs2RbGe2Br7", "space_group": "C2/m", "property": "point defect", "of": {"defect": "Rb vacancy"}, "method": {"name": "DD-RSH-CAM supercell at one k-point, with the atoms held where r²SCAN+rVV10 left them after a search in PBEsol, and corrected for its size", "program": "VASP 6.6.1, with our DFT code for the band gap and the permittivities, and pydefect 0.10.1 for the correction"}, "notes": ["Charges from +1 to −1 were calculated, in a supercell of 48 atoms whose images lie 11.0 Å apart. There, at one mean-value k-point, away from Γ, VASP relaxed six defect structures with PBEsol, and then, with r²SCAN+rVV10, the best at each charge that the defect held. A relaxation stops, often at its first step in the second functional, once it is predicted to gain under 4 meV more in the first or 8 meV in the second, and that gain is counted. One that runs out of steps may have up to 50 meV left. The size correction (after Kumagai and Oba) uses a static permittivity of 19 to 29 by axis.", "A shallow level's depth isn't the hybrid's own, since the model takes its mass and permittivity from the study in r²SCAN.", "The remaining notes are on the crystal's structure and ground state.", "The gap of a halide in r²SCAN+rVV10 is typically 25 to 35% too narrow, by our tests."], "caution": "Some of these results are doubtful; see the notes after them.", "structure": {"cell": {"a": 7.816, "b": 7.761, "c": 14.751, "beta": 104.49}, "sites": [["Cs", "4i", 0.179, 0, 0.3608], ["Rb", "2a", 0, 0, 0], ["Ge", "4i", 0.388, 0, 0.8049], ["Br", "2b", 0, 0.5, 0], ["Br", "4i", 0.3012, 0, 0.611], ["Br", "8j", 0.1673, 0.2425, 0.8144]], "relaxed_in": "r²SCAN+rVV10", "starting_structure": "a calculated one from the Alexandria database"}, "values": {"host_band_gap_eV": 2.35, "stable_charges": [0, -1], "transition_levels": [{"charges": "0/-1", "above_valence_band_eV": 0.0, "below_conduction_band_eV": 2.35, "kind": "shallow acceptor"}]}, "ground_state": {"method": "r²SCAN+rVV10", "program": "our DFT code", "energy_above_hull_meV_per_atom": 22, "magnetic_order": "none"}, "notes_on_the_results": {"notes": ["VASP then ran DD-RSH-CAM on two of the defect's structures and on the perfect cell, with the atoms held. Those are the states that were stable in r²SCAN or might become so, and the hybrid hasn't tested any other charge. The valence-band top is the perfect cell's highest level, moved by r²SCAN's step from its k-point to the true top, and the gap of 2.3 eV is DD-RSH-CAM's by our DFT code. DD-RSH-CAM's share of exact exchange falls from 100% at short range to 21% at long range, which is the inverse of the crystal's electronic permittivity, and is half way between at 0.4 Å.", "As the Fermi level rises through the gap, the defect's charge goes from 0 to −1. (0/−1) is shallow: no deeper state of its hole was found, and a hydrogen-like model with a calculated band mass of 0.23 free-electron masses binds it by under 0.01 eV. No positive state was found to be stable in the gap.", "Counting from the valence-band top, the study from r²SCAN+rVV10's energies, in HSE06's gap of 1.8 eV, has (0/−1) shallow, under 0.01 eV from the valence-band top by a hydrogen-like model.", "At a charge of −1, its 12 nearest Br (at first 3.81 to 3.91 Å away) move about 0.1 Å outwards.", "In DD-RSH-CAM some of the charge is in a band at a charge of 0, so that state is left out.", "These further numbers aren't settled. A state at a charge of 0 isn't counted, since some of the charge is in a band. If it is counted, then by DD-RSH-CAM's own states, at 0 and −1, (0/−1) lies 0.15 eV inside the valence band. The energy of so spread a hole depends on the cell. At its one k-point, the perfect crystal's highest filled level lies 0.61 eV below the valence-band top, and the hole gains up to 0.32 eV by exchange with itself."], "on_the_method": {"known_error": "This sort of defect wasn't checked systematically, but donors' levels deeper than 0.1 eV were 0.4 eV from measured ones on average, and anion vacancies' 0.2 eV."}}, "run_times": {"this_property": ["Our DFT code, r²SCAN DFPT permittivity and Born charges with their ground state (12 atoms, 72 k-points, 432-point k-mesh for the density and further k-points of its own for the field's response): 8.3 min on 16 vCPUs (Intel Xeon).", "Our DFT code, RPA@r²SCAN dielectric matrix at one q-point with its ground state (12 atoms, 2 k-points, 1,807 empty bands, 150 eV screening cutoff): 1.9 min on 16 vCPUs (Intel Xeon).", "Our DFT code, DD-RSH-CAM single point (12 atoms, 48 k-points): 2.5 min on 32 vCPUs (Intel Xeon).", "Our DFT code, r²SCAN single point, 2 runs (12 atoms): 13 s (24 k-points) and 27 s (96 k-points) on 4 vCPUs (Intel Xeon).", "Our DFT code, r²SCAN single point with band energies (12 atoms, 24 k-points, bands at 78 k-points): 15 s on 16 vCPUs (Intel Xeon).", "Our DFT code, r²SCAN single point with band energies, 3 runs (12 atoms): from 19 s (48 k-points, bands at 4 k-points) to 24 s (24 k-points, bands at 30 k-points) on 4 vCPUs (Intel Xeon), summing to 66 s.", "Our DFT code, HSE06 single point (12 atoms, 48 k-points): 2.2 min on 32 vCPUs (Intel Xeon).", "Our DFT code, r²SCAN DFPT Γ-point phonons, permittivity and Born charges with their ground state (12 atoms, 72 k-points, 432-point k-mesh for the density and further k-points of its own for the field's response): 6.2 min on 16 vCPUs (Intel Xeon).", "Our DFT code, r²SCAN DFPT Γ-point phonons with their ground state (12 atoms, 243 k-points): 2.9 min on 16 vCPUs (Intel Xeon).", "pydefect, finite-size charge corrections, 9 runs: 2 to 3 s each on 4 vCPUs (AMD EPYC), summing to 20 s.", "Its runs, timed or not, include those on the perfect crystal, and the semilocal search for the defect's structures."]}}